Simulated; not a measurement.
{"formula": "Ba2Au4ZnSi3", "space_group": "P-4m2", "property": "Mössbauer parameters", "of": {"nucleus": "197Au"}, "method": {"name": "r²SCAN", "program": "dft", "known_error": "Those of linear gold(I) were 11 to 38% too small, and those of square-planar gold(III) up to 1.9 mm/s off, most of all where the measured one is near zero."}, "notes": ["Spin–orbit coupling is left out, which can move the gradients at and beside Au. In our tests it moved some heavy elements' by next to nothing, and Bi's in Bi₂Se₃ by over half.", "The line was fitted to shifts from −1.47 to +2.45 mm/s, so one outside that range may be further off."], "caution": "Some of these results are doubtful; see the notes after them.", "values": {"sites": {"Au1": {"isomer_shift_mm_per_s": null, "quadrupole_splitting_mm_per_s": -0.08, "Vzz_1e21_V_per_m2": -0.73, "asymmetry": 0, "Vzz_axis": "along c"}, "Au2": {"isomer_shift_mm_per_s": null, "quadrupole_splitting_mm_per_s": -0.07, "Vzz_1e21_V_per_m2": -0.65, "asymmetry": 0, "Vzz_axis": "along c"}, "Au3": {"isomer_shift_mm_per_s": null, "quadrupole_splitting_mm_per_s": 2.62, "Vzz_1e21_V_per_m2": 24.5, "asymmetry": 0.2, "Vzz_axis": "at right angles to c"}}}, "structure": {"cell": {"a": 4.556, "c": 10.354}, "sites": [["Ba", "2g", 0, 0.5, 0.2513], ["Au", "1a", 0, 0, 0], ["Au", "1b", 0.5, 0.5, 0], ["Au", "2g", 0, 0.5, 0.623], ["Zn", "1c", 0.5, 0.5, 0.5], ["Si", "1d", 0, 0, 0.5], ["Si", "2g", 0, 0.5, 0.8754]], "relaxed_in": "r²SCAN", "starting_structure": "a calculated one from the Alexandria database"}, "ground_state": {"method": "r²SCAN", "program": "dft", "energy_above_hull_meV_per_atom": 42, "magnetic_order": "none"}, "notes_on_the_results": {"notes": ["The parameters are for atoms at rest. Velocities are for the γ ray of 77.3 keV. The splitting has the sign of eQVzz, for the ground level's tabulated quadrupole moment Q of +547 mb (Stone, IAEA, INDC(NDS)-0833, 2021). A site's number counts its element's sites in the structure's order.", "At Au1 the isomer shift comes out as +3.03 mm/s.", "At Au1, a coarser mesh of k-points changes the quadrupole splitting by 0.01 mm/s.", "At Au2 the isomer shift comes out as +3.01 mm/s.", "At Au3 the isomer shift comes out as +4.53 mm/s.", "By Löwdin's projections in the DFT code, Au1's d orbitals hold 9.58 electrons, and dxy + dx²−y² − (dxz + dyz)/2 − dz² is +0.01, with z along the axis of Vzz; Au2's d orbitals hold 9.58 electrons, and dxy + dx²−y² − (dxz + dyz)/2 − dz² is 0.00, with z along the axis of Vzz; Au3's d orbitals hold 9.60 electrons, and dxy + dx²−y² − (dxz + dyz)/2 − dz² is −0.03, with z along the axis of Vzz. These counts move charge from anions to cations, so they compare only between sites with like neighbours, and to about 0.03 electron. A positive imbalance makes Vzz more positive, but uneven p orbitals, which aren't counted, often outweigh it.", "The isomer shift is against a source in Pt, from the density at the nucleus by a straight line that is fitted to the measured shifts of 12 sites. It misses those by nearly a fifth of their range, so the shift isn't given as a value."]}, "run_times": {"this_property": ["r²SCAN single point with electric field gradients (10 atoms, 1,960 k-points): 3.5 min on 4 vCPUs (Intel Xeon).", "r²SCAN single point with electric field gradients on a coarser k-mesh as a check (10 atoms, 864 k-points): 80 s on 4 vCPUs (Intel Xeon).", "r²SCAN single point (10 atoms, 432 k-points): 41 s on 4 vCPUs (AMD EPYC).", "Together these used 22 vCPU-minutes."]}}